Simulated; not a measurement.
{"title": "On bare amorphous HfO₂, BBr₃ hands one Br to one Hf atom, while the rest of it bonds to an O atom", "sort": "barrier of a ligand's transfer to an oxide", "process": "A model of a step in thermal atomic layer etching. Materials and reagents are varied systematically, so this pair needn't be a known or workable etch.", "equation": "O* + BBr₃ → O–BBr₂* + Br*", "notation": "A star marks what is bound to the surface. Each gas is the one written molecule, though some would condense or form dimers, as those of Al and Ga do strongly.", "surface": "bare amorphous HfO₂. The reacting atom is one of the top Hf atoms, chosen for its low coordination. It starts with 5 O as neighbours. Only paths that hand the ligand to that atom were searched.", "series": [{"series": "On oxides, BBr₃ hands one Br to a metal atom, while the rest of it bonds to an O atom", "what_changes": "the surface", "here": "bare amorphous HfO₂"}], "method": {"slab": "The slab was cut from a glass that the learned potential PET-MAD-S 1.6 quenched from the melt, and that r²SCAN+rVV10 relaxed to zero stress. Its lower part is held, and carries three split water molecules. That potential placed the water, and annealed the slab, and r²SCAN+rVV10 then chose among several forms. For this record DFT relaxed all but the 49 held atoms of the slab's 93 (Hf₂₈H₆O₅₉), in a periodic cell of 11.05 by 10.82 Å at 92° (1.19 nm²) that is 27.5 Å high.", "dft": "Plane-wave PAW DFT, with a cutoff of 540 eV (around which the plane waves fade out), the Γ point alone, Gaussian smearing of 0.02 eV and a dipole correction. Each gas is one molecule in a box, at the same cutoff. Structures were converged on r²SCAN+rVV10's own forces, to 0.03 eV/Å unless a doubt says otherwise, by our optimiser, in which a learned potential only chooses the next point. Each energy is then a single point with a search for lower electronic states, magnetic ones included. The values in HSE06-D3(BJ), rev-vdW-DF2, RPBE and ωB97M-V are such single points on r²SCAN+rVV10's structures, and not those methods' own minima or saddles. RPBE has no dispersion term, so can put a state that dispersion binds, as it does a large adsorbed molecule, far too high. The values on a finer k-mesh are single points on the same structures.", "search": "Paths were searched with the potential PET-MAD (PET-MAD-S 1.6, learned from r²SCAN without spin), with D3(BJ) added. From 24 choices of reacting atoms it relaxed 192 poses with the bonds half made, tried to climb from 17 of them to saddles, and drove the bonds from 20 other starts, and found 21 paths, repeats included. The choices were of these sorts: B goes to a bridging O of the same Hf atom; B goes to a bridging O that isn't bonded to that Hf atom. One of the lowest paths was then tried in DFT. A lower path, or another reaction altogether, may exist. Any barrier between the gas and the path's start wasn't searched for in DFT.", "zero_point_terms": "They are harmonic, from the vibrations of 13 atoms at and around the reacting bonds, with all the others held."}, "known_errors": ["This sort of step hasn't been checked against measurements on surfaces.", "A search with twice the effort and another seed led DFT to a highest saddle or a product over 0.1 eV lower in 8 of 28 repeated cases (by up to 1.19 eV), and to another sort of outcome in 3. On bare oxides alone, it found a lower one in 4 of 7. A finer k-mesh changed 14 cases' energies by 0.003 eV on average (0.4% of their mean size), and by at most 0.01.", "Molecules and crystals passed our check of the changes between like cases, against measured or tabulated enthalpies, which include the vibrations that these energies lack. r²SCAN+rVV10's mean errors, with their shares of the enthalpies' mean size, were 0.17 eV (5%) for 19 sublimations of halides, 0.10 eV (9%) for 13 gaseous dimers and adducts, 0.31 eV (33%) for 9 gas reactions that each exchange two to four F for Cl (half of it from InF₃ alone) and 0.33 eV (35%) for 4 reactions that form gaseous acetylacetonates. In the first two groups its values mostly lie above the enthalpies. On r²SCAN+rVV10's structures the four shares were 4, 8, 50 and 52% in HSE06-D3(BJ); 11, 10, 39 and 46% in rev-vdW-DF2; 43, 42, 41 and 53% in RPBE; 4, 5, 35 and 24% in ωB97M-V.", "Energies are electronic ones, extrapolated to no smearing, with no zero-point, thermal or entropy terms and no spin–orbit coupling. They hold for this slab and coverage, and the slab's size wasn't varied for this case.", "Products in which the halogen has also taken the site of one of the surface's O weren't sought, so the series leave out the few that turned up. "], "doubts": ["This is one patch of 1.2 nm² of one glass, whose sites differ from each other and from other patches'."], "reacting_bonds": {"site_and_mechanism": "B goes to a bridging O that isn't bonded to that Hf atom", "bonds_to_form": ["Br95–Hf84", "B94–O82"], "bonds_to_break": ["B94–Br95"]}, "outcome": "No barrier was found along this path. DFT followed it downhill to the reacted state. It starts 0.35 eV below the reactants apart, with the gas's nearest atom 3.4 Å from one of the surface's. The gas can also stay whole, as the adsorbed complex, and the barrier from that is unknown.", "values": [{"quantity": "barrier from the path's start to its end", "definition": "No saddle was found, in r²SCAN+rVV10. The other methods didn't test that.", "eV": {"r²SCAN+rVV10": 0.0}}, {"quantity": "adsorption energy", "definition": "The energy of the adsorbed complex less that of the reactants apart. It's negative where the gas binds. That state is a chemically bound adduct, with B94–O70 formed. Only places near the reacting sites were searched.", "eV": {"r²SCAN+rVV10": -2.5, "HSE06-D3(BJ)": -2.74, "rev-vdW-DF2": -2.13, "RPBE": -0.8, "ωB97M-V": -2.6, "r²SCAN+rVV10 on a finer k-mesh": -2.51}, "agreement": "The slab's 4 methods with dispersion agree on the sign, and span 0.61 eV, or 24% of r²SCAN+rVV10's value. RPBE, without dispersion, has the same sign as r²SCAN+rVV10.", "zero_point_term_to_add_eV": {"r²SCAN+rVV10": 0.03}}, {"quantity": "reaction energy", "definition": "The energy of the path's end less that of the reactants apart. It's negative where the step releases energy. The product is the minimum in which this path ends, and may not be the lowest.", "eV": {"r²SCAN+rVV10": -3.61, "HSE06-D3(BJ)": -3.83, "rev-vdW-DF2": -3.17, "RPBE": -2.03, "ωB97M-V": -3.77, "r²SCAN+rVV10 on a finer k-mesh": -3.61}, "agreement": "The slab's 4 methods with dispersion agree on the sign, and span 0.66 eV, or 18% of r²SCAN+rVV10's value. RPBE, without dispersion, has the same sign as r²SCAN+rVV10.", "zero_point_term_to_add_eV": {"r²SCAN+rVV10": 0.05}}], "notes": ["A separate search over sites and conformers found no product of this equation alone that lies more than 0.05 eV below this path's."], "states": {"about": "All of these are r²SCAN+rVV10's, unless a key names another method. An atom's number is its place in the cell, and a bonded neighbour is any atom within about 1.3 times the sum of the covalent radii, which at a saddle can be a mere contact. Energies count from the surface before the step, with any arriving gas far away. Stiff vibrations are the harmonic ones above 1300 cm⁻¹, of the atoms around the reacting bonds alone. A slab's gap and edges are those of the whole thin slab at its k-points, surface states and underside included, so they aren't the material's own. Where a molecule has no bound empty level, its LUMO is a state of its box. The dipole is the whole cell's, and is positive where its positive end is on top.", "in_order": [{"state": "the surface before the step", "is": "a minimum", "bonded_neighbours_Å": {"O82": "Hf64 1.97, Hf74 2.01", "Hf84": "O68 2.01, O83 2.01, O54 2.02, O81 2.06, O78 2.22"}, "bader_charges_e": {"O82": -1.26, "Hf84": 2.67}, "gap_eV": {"r²SCAN+rVV10": 4.29, "HSE06-D3(BJ)": 5.35}, "band_edges_from_the_vacuum_eV": {"r²SCAN+rVV10": {"highest_filled": -7.09, "lowest_empty": -2.8}, "HSE06-D3(BJ)": {"highest_filled": -7.79, "lowest_empty": -2.43}}, "dipole_e_Å": -0.37}, {"state": "the arriving gas", "is": "a molecule of BBr₃", "lengths_Å": {"B94–Br95": 1.9}, "bonded_neighbours_Å": {"B94": "Br97 1.90, Br95 1.90, Br96 1.90", "Br95": "B94 1.90"}, "bader_charges_e": {"B94": 1.73, "Br95": -0.58}, "homo_lumo_gap_eV": {"r²SCAN+rVV10": 4.63, "HSE06-D3(BJ)": 5.41}}, {"state": "the adsorbed complex", "is": "a minimum off the path, the lowest that was found with the gas whole, which may lie at another site", "energy_eV": -2.5, "lengths_Å": {"B94–Br95": 2.11, "B94–O70": 1.4, "Br96–Hf71": 2.83}, "bonded_neighbours_Å": {"O70": "B94 1.40, Hf71 2.09, Hf55 2.16", "Hf71": "O56 1.99, O80 2.03, O61 2.08, O70 2.09, O67 2.14, Br96 2.83", "B94": "O70 1.40, Br97 1.98, Br96 2.10, Br95 2.11", "Br95": "B94 2.11, Hf84 2.89", "Br96": "B94 2.10, Hf71 2.83"}, "bader_charges_e": {"O70": -1.55, "Hf71": 2.66, "B94": 1.8, "Br95": -0.54, "Br96": -0.55, "sum over the atoms from the gas": 0.14}, "gap_eV": {"r²SCAN+rVV10": 4.37, "HSE06-D3(BJ)": 5.36}, "dipole_e_Å": -0.45, "other_bonds_since_the_reactants": "O70–B94 and Hf71–Br96 formed"}, {"state": "the path's start", "is": "no minimum, but the point from which DFT's free relaxation began, as the potential's search placed it", "energy_eV": -0.35, "lengths_Å": {"Br95–Hf84": 4.32, "B94–O82": 3.37, "B94–Br95": 1.91}}, {"state": "the path's end", "is": "a minimum", "energy_eV": -3.61, "lengths_Å": {"Br95–Hf84": 2.55, "B94–O82": 1.33, "B94–Br95": 3.62}, "stiff_vibrations_per_cm": [1357], "bonded_neighbours_Å": {"O82": "B94 1.33, Hf64 2.21, Hf74 2.27", "Hf84": "O68 2.04, O81 2.05, O83 2.15, O78 2.19, O54 2.21, Br95 2.55", "B94": "O82 1.33, Br97 1.90, Br96 1.96", "Br95": "Hf84 2.55"}, "bader_charges_e": {"O82": -1.55, "Hf84": 2.65, "B94": 2.01, "Br95": -0.65, "sum over the atoms from the gas": 0.18}, "gap_eV": {"r²SCAN+rVV10": 4.15, "HSE06-D3(BJ)": 5.06}, "dipole_e_Å": -0.58, "other_bonds_since_the_reactants": "Hf74–Br96 formed"}]}, "structures": {"about": "Positions in Å of the reacting groups and the atoms that hold them, with the vacuum along +z. The minima and saddles are r²SCAN+rVV10's. The slab is periodic in its plane, so two bonded atoms may be printed a cell apart.", "the path's start": "O54 0.50 6.81 13.90; Hf64 2.33 10.18 14.93; O68 3.05 8.14 14.27; Hf74 4.62 11.89 16.34; O78 0.85 4.96 15.83; O81 3.36 5.32 15.57; O82 3.09 10.63 16.70; O83 0.99 8.47 15.93; Hf84 1.97 6.81 15.31; B94 2.59 9.74 19.91; Br95 3.22 8.06 19.25; Br96 3.80 10.93 20.76; Br97 0.75 10.19 19.79", "the path's end": "O54 0.50 6.84 13.95; Hf64 2.27 10.09 14.75; O68 3.07 8.13 14.25; Hf74 4.73 12.08 16.24; O78 0.99 4.94 15.82; O81 3.44 5.28 15.08; O82 3.01 10.69 16.74; O83 1.05 8.63 15.80; Hf84 2.11 6.79 15.46; B94 2.68 10.69 18.03; Br95 3.12 7.10 17.78; Br96 4.13 11.24 19.23; Br97 0.95 10.37 18.75"}, "run_times": ["search for a molecule's low forms with the learned potential OrbMol-v2 (4 atoms): 11 s on 8 vCPUs (AMD EPYC).", "search for the step's paths with the learned potential PET-MAD and D3(BJ) (97 atoms): 1,570 s on 16 vCPUs (Intel Xeon).", "r²SCAN+rVV10 relaxation, with the learned potential PET-MAD choosing the steps, 5 runs (93 to 97 atoms): 53 to 101 s each on 16 vCPUs (AMD EPYC, Intel Xeon).", "r²SCAN+rVV10 single point, with a search for lower electronic states, 8 runs (93 to 97 atoms): 111 to 374 s each on 16 vCPUs (AMD EPYC, Intel Xeon, Intel Xeon 6975P-C).", "r²SCAN+rVV10 relaxation of a molecule in the DFT code, with the learned potential PET-MAD choosing the steps (4 atoms): 33 s on 8 vCPUs (AMD EPYC).", "r²SCAN+rVV10 single point of a molecule in the DFT code, with a search for lower electronic states, 2 runs (4 atoms): 36 to 42 s each on 8 vCPUs (AMD EPYC, AMD EPYC 9755).", "r²SCAN+rVV10 search for saddles and their ends in the DFT code, with the learned potential PET-MAD choosing the steps (97 atoms): 211 s on 16 vCPUs (AMD EPYC).", "search for the lowest product with the learned potential PET-MAD and D3(BJ) (97 atoms): 333 s on 16 vCPUs (AMD EPYC).", "rev-vdW-DF2 single point of a molecule in the DFT code, with a search for lower electronic states (4 atoms): 14 s on 8 vCPUs (AMD EPYC).", "RPBE single point of a molecule in the DFT code, with a search for lower electronic states (4 atoms): 9 s on 8 vCPUs (AMD EPYC).", "HSE06-D3(BJ) single point of a molecule in the DFT code, with a search for lower electronic states (4 atoms): 16 s on 8 vCPUs (AMD EPYC).", "ωB97M-V single point of a molecule in the DFT code, with a search for lower electronic states (4 atoms): 49 s on 8 vCPUs (AMD EPYC).", "rev-vdW-DF2 single point, with a search for lower electronic states (93 atoms): 57 s on 16 vCPUs (AMD EPYC).", "RPBE single point, with a search for lower electronic states (93 atoms): 36 s on 16 vCPUs (AMD EPYC).", "HSE06-D3(BJ) single point, with a search for lower electronic states (93 atoms): 19 s on one H200.", "ωB97M-V single point, with a search for lower electronic states (93 atoms): 41 s on one H200.", "rev-vdW-DF2 single points on 2 structures in the DFT code, with a search for lower electronic states (97 atoms): 205 s on 16 vCPUs (Intel Xeon).", "RPBE single points on 2 structures in the DFT code, with a search for lower electronic states (97 atoms): 112 s on 16 vCPUs (Intel Xeon).", "HSE06-D3(BJ) single points on 2 structures in the DFT code, with a search for lower electronic states (97 atoms): 39 s on one H100.", "ωB97M-V single points on 2 structures in the DFT code, with a search for lower electronic states (97 atoms): 85 s on one H100.", "r²SCAN+rVV10 single points on 2 structures in the DFT code, with a search for lower electronic states (97 atoms): 571 s on 16 vCPUs (AMD EPYC).", "r²SCAN+rVV10 force constants by finite differences in the DFT code, 3 runs (93 to 97 atoms): 654 to 1,406 s each on 16 vCPUs (AMD EPYC, Intel Xeon, Intel Xeon 6975P-C).", "r²SCAN+rVV10 force constants by finite differences in the DFT code (4 atoms): 62 s on 8 vCPUs (AMD EPYC)."]}